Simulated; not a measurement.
{"formula": "Mg2ScCr3Se8", "space_group": "R-3m", "property": "refractive index and optical absorption", "method": {"name": "r²SCAN by independent particles, moved to HSE06's gap, without excitons, local fields, phonons or spin–orbit coupling", "program": "dft", "known_error": "We have no test on magnets, and in our tests on 54 other crystals with direct gaps over 1.2 eV, it missed the refractive index measured below the gap by 3% on average."}, "notes": ["In a magnet one shift for all transitions is crude, and those within an ion's own shell, which colour many such crystals, are missing.", "HSE06 can open a false gap in a magnetic chalcogenide, pnictide or intermetallic compound of V, Cr, Fe, Co or Ni that is really a metal, or make a real gap far too wide: in one of our tests three times the measured one.", "The onsets share the error of HSE06's gap. In our tests on 44 magnetic insulators of 3d metals, HSE06 missed the measured gap, mostly an edge of absorption, by 0.7 eV on average, and was usually too wide.", "The remaining notes are on the crystal's structure and ground state.", "r²SCAN can choose the wrong magnetic order, or give one to a crystal that really has none."], "caution": "The crystal's structure or ground state is in some doubt; see the notes after the results.", "structure": {"cell": {"a": 7.665, "c": 18.763}, "sites": [["Mg", "6c", 0, 0, 0.3758], ["Sc", "3a", 0, 0, 0], ["Cr", "9d", 0.5, 0, 0.5], ["Se", "6c", 0, 0, 0.2376], ["Se", "18h", 0.155, 0.845, 0.0915]], "relaxed_in": "r²SCAN", "starting_structure": "a calculated one, made by putting other elements into a structure from the Materials Project or the Crystallography Open Database and relaxing it with the learned potential PET-OMat"}, "values": {"refractive_index_at_long_wavelengths": 2.74, "electronic_permittivity": 7.5, "refractive_index_at_589_nm": 3.25, "refractive_index_at_589_nm_by_polarisation": {"across c": 3.24, "along c": 3.26}, "birefringence_at_long_wavelengths": 0.031, "birefringence_at_589_nm": 0.025, "abbe_number": null, "onset_of_direct_absorption_at_1_per_μm_eV": 2.2, "onset_above_band_gap_eV": 0.34, "onset_of_direct_absorption_at_10_per_μm_eV": 2.36, "direct_absorption_at_589_nm_per_μm": 0, "efficiency_of_an_ideal_solar_cell_0.5_μm_thick_by_direct_absorption_percent": 15.1}, "ground_state": {"method": "r²SCAN", "program": "dft", "energy_above_hull_meV_per_atom": 21, "magnetic_order": "antiferromagnetic"}, "notes_on_the_results": {"notes": ["Every transition is moved up by 0.59 eV, which makes the least direct gap 2.19 eV, as in HSE06. The band gap in HSE06 is 1.86 eV, and without phonons nothing is absorbed between the two.", "The transition across r²SCAN's least direct gap is weak: its Kane energy 2|p|²/m is 0.05 eV, as a mean over polarisations (0.03 across c and 0.07 along c). The first transition at that point whose mean Kane energy is 1 eV or more lies 0.80 eV higher.", "The polarisations' onsets lie close together: their spread, from where one reaches 1 per μm to where all do, is 0.04 eV.", "Up to 9 eV, the mean ε₂, smoothed, has peaks of 6.9 at 3.0 eV and 8.9 at 5.0 eV.", "The mean index rises by 0.2560 from 656 to 486 nm, for an Abbe number of 8.8, which doesn't count, since the crystal absorbs at or near those wavelengths.", "Sunlight (AM1.5G) offers 18.1 mA/cm² above the band gap of 1.86 eV, of which a film 500 nm thick on a mirror, with no reflection at its front, absorbs 10.6 by direct transitions. With only the radiative loss of a perfect absorber with that gap, a film's efficiency would be 15.1%. With so indirect a gap a real film also absorbs with a phonon's help, as silicon does, and could be far more efficient.", "The remaining notes are on the crystal's structure and ground state.", "Without a U, the gap in r²SCAN of a compound with moments on an open d shell can be several times too narrow."]}, "run_times": {"this_property": ["HSE06 single point with band energies (28 atoms, 16 k-points, bands at 4 k-points, spin-polarised): 77 s on 32 vCPUs (AMD EPYC).", "r²SCAN single point with independent-particle optics, 2 runs (28 atoms, 64 k-points, spin-polarised): 45 s (1 k-point for the optics, 87 empty bands) and 61 min (158 empty bands) on 16 vCPUs (AMD EPYC).", "Together these used 17 vCPU-hours."]}}